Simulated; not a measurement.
{"formula": "Sr2HoReO6", "space_group": "Fm-3m", "property": "magnetic ordering temperature, exchange couplings and magnons", "method": {"name": "r²SCAN linear response, with a classical Monte Carlo", "program": "Our DFT code and UppASD 6.0.2"}, "notes": ["These values belong to the calculated collinear order, which may well not be the real one, and another order would have others.", "The spins are turned slightly, with all the electrons free to relax, and the energy is mapped on E = −Σ J e·e over pairs of unit vectors, so a positive J favours parallel spins.", "The model leaves out anisotropy, which can hold a collinear order against a small gain.", "The Curie–Weiss temperature is much rougher than an ordering temperature, and can have the wrong sign where couplings compete.", "A coupling's neighbours are the number of such pairs that an atom of its first site has, on average.", "The values leave out spin–orbit coupling.", "The remaining notes are on the crystal's structure and ground state.", "Ho is calculated as trivalent, with its 4f electrons held in the core, so their moment and levels are left out. Its PAW file is pslibrary's, regenerated with an added f projector that was set by agreement with VASP.", "Without a U, r²SCAN can turn an insulating oxide or halide with moments into a metal.", "The ground state's values with spin–orbit coupling are our DFT code's without it, plus the changes that VASP finds in r²SCAN, since our DFT code can't add it with our PAW files that hold 4f electrons in the core.", "The magnetic orders were compared without spin–orbit coupling, which is strong on Re, and can change which is lowest.", "r²SCAN can give a metal moments that are too large, or that the real one lacks, and can choose the wrong order."], "caution": "Some of these results are doubtful; see the notes after them.", "structure": {"cell": {"a": 8.247}, "sites": [["Sr", "8c", 0.25, 0.25, 0.25], ["Ho", "4a", 0, 0, 0], ["Re", "4b", 0.5, 0.5, 0.5], ["O", "24e", 0.2639, 0, 0]], "relaxed_in": "r²SCAN", "starting_structure": "a calculated one from the Materials Project"}, "values": {"curie_temperature_without_4f_moments_K": null, "mean_field_temperature_without_4f_moments_K": null, "curie_weiss_temperature_without_4f_moments_K": 186, "model_keeps_the_order": false, "magnon_bandwidth_meV": null, "mean_spins_with_what_they_induce_μB": {"Re": 2.0}, "chief_couplings": [{"pair": "Re–Re", "distance_Å": 5.83, "neighbours": 12, "J_meV": 9.6}, {"pair": "Re–Re", "distance_Å": 8.25, "neighbours": 6, "J_meV": -10.3}, {"pair": "Re–Re", "distance_Å": 11.66, "neighbours": 12, "J_meV": -0.44}]}, "ground_state": {"method": "r²SCAN", "program": "our DFT code", "energy_above_hull_meV_per_atom": 52, "magnetic_order_without_4f_moments": "ferromagnetic"}, "notes_on_the_results": {"notes": ["An oxide or a halide without a gap is often a false metal, whose couplings can be far from the real crystal's.", "In this calculation it is a metal. The 4f spins of Ho are left out, since those electrons are held in the core. So these results are for the other spins alone. In the real crystal the 4f spins couple to those, which can change the order, its temperature and its magnons, most where the other spins' own couplings are weak.", "All of one atom's couplings add up to: Re +48.1 meV. The model fades them out between 12 and 24 Å, and each sum is of the faded ones, though the chief couplings are given whole.", "Cooled in UppASD, the model ends in a spiral with a period of about 13 Å, 5.1 meV per spin below this order. That gain is 17.6% of the cooled state's energy. In that state the Re–Re pairs at 5.83 Å that are parallel in this order have a mean cosine of +0.15, and the Re–Re pairs at 8.25 Å that are parallel in this order have a mean cosine of −0.71.", "In a classical Monte Carlo (UppASD) the cooled state orders at 86 K, against 225 K in mean field. Since that state isn't the collinear order that was calculated, neither of its temperatures is given as a value. Couplings from small turns may not hold so far from the calculated order, so they suggest only that turning some spins would lower it.", "The response is on a k-mesh of 600 points, with a smearing of 0.1 eV.", "A metal's distant couplings converge slowly. In our test on 142 metals of up to 16 atoms, by the force theorem, a k-mesh 1.5 times as fine, with the couplings faded out by 36 Å, changed the mean-field temperature by a median 1%. It changed those stiffnesses and magnon speeds that we would give as values by a median 3%, and one in ten by over 14%, and it reversed the order's stability against small turns in 9 of the metals.", "The remaining notes are on the crystal's structure and ground state.", "Spin–orbit coupling takes the ground state's density of states at the Fermi level from 0.34 to 0.26 per eV per atom."]}, "run_times": {"this_property": ["Our DFT code, r²SCAN single point (10 atoms, 5×5×5 k-mesh, spin-polarised, light settings): 9 s on 4 vCPUs (AMD EPYC).", "Our DFT code, r²SCAN single point with exchange couplings (10 atoms, 600 k-points, spin-polarised): 4.3 min on 4 vCPUs (Intel Xeon).", "UppASD, classical Heisenberg Monte Carlo temperature scan with the model's ground state (1 spin and 190 couplings per cell, supercells of some thousands of spins): 7.3 min on 2 vCPUs (AMD EPYC).", "Together these used 32 vCPU-minutes."]}}